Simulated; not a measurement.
{"subject": "A step of wet etching: the Si–Si bond of SiH(GeH₃)₂–SiH₃, attacked in water by peracetic acid, as an oxidant, with 3 further water molecules", "context": "The cluster is a free molecule that stands for one site of SiGe, with no lattice to hold it. The etchant is met in mixtures of HF, H₂O₂ and acetic acid. Clusters and etchants are crossed systematically, so this needn't be a workable etch, and one step's rate isn't a film's etch rate.", "cluster_smiles": "[GeH3][SiH:1]([GeH3])[SiH3:2]", "etchant_smiles": "[OH:3][O:4]C(C)=O", "numbered_atoms": "1 is the centre, 2 leaves it, and 3 or an atom like it attacks, and parts from 4. Protons on N, O, S and halogens are free to move, so the names are of the starting forms.", "total_charge": 0, "method": {"search": "A learned potential (OrbMol-v2), with a correction for the solvent that we fitted to DFT, searched at random for the complexes, intermediates and saddles, with protons passing directly or by way of the other molecules. It kept only paths on which the named etchant breaks the named bond, though a water may bind the centre too, and which leave the cluster's other bonds whole. So an attack by another of the molecules, on another bond or on a capping group may be faster. Most of that search ran on a quicker network that we taught to copy the potential, which then refined the lowest. All structures are closed shells, so no path by way of radicals, or of the solid's own electrons and holes, was searched.", "structures_and_vibrations": "B3LYP-D4 in PySCF, in a C-PCM continuum of water with SMD's radii (but at least 2 Å for metals), then converged the lowest candidates, followed each saddle downhill to both its ends by relaxations in short steps, and gave the vibrations, by differences of its forces. Its basis is def2-SVP on H to F, and def2-TZVP on heavier atoms without the main groups' f functions, with diffuse functions on N, chalcogens and halogens. Every structure, vibration and energy here is from DFT or beyond. ", "energies": "Final energies are single points by PySCF, in the def2-TZVPD basis with density fitting, in SMD's continuum of water at 25 °C, with SMD18's radii for Br and I and at least 2 Å for each metal. Elements past Kr have def2's scalar-relativistic core potentials, and there is no other relativity, no spin–orbit coupling and no counterpoise correction. The second continuum is C-PCM, with 1.2 times the van der Waals radii (1.32 Å for H, and at least 2.4 Å for metals) and no surface tensions. The values in a vacuum are on the same structures. There most ions with two or more negative charges don't bind their last electrons, which only the basis holds in. CCSD(T) is a composite estimate of its basis limit in a vacuum, with ωB97M-V's solvation energy added: Hartree–Fock in quadruple zeta, MP2's correlation extrapolated from triple and quadruple zeta (both by PySCF), and Psi4's DLPNO-CCSD(T) less its local MP2 in triple zeta, with its normal cut-offs, but for a tight one on pairs and looser ones on triples. The bases are jun-cc-pV(n+d)Z for H, B to F and Al to Cl, cc-pwCVnZ for the d block, and aug-cc-pwCVnZ less its highest diffuse shell for the heavier p block, with core potentials from Cu on. The d block's outer cores and the heavier p block's d shells are correlated, and other cores are frozen. On 14 small reactions of ours, the local approximation was 0.014 eV (0.6% of their mean size) from canonical CCSD(T) on average, and at most 0.04 eV (3%), and bound every complex a little too weakly.", "charges_and_bond_orders": "Charges, Wiberg's bond orders (both in intrinsic atomic orbitals) and frontier levels are ωB97M-V's in SMD. Atoms are numbered by their lines in that point's own structure, and angles are in degrees.", "free_energies": "A free energy adds to each method's energy the zero-point and thermal terms of a rigid rotor and harmonic oscillator, with Grimme's free-rotor entropy for soft modes, at 1 mol/L. Each state is the lowest arrangement that was found for it, with no symmetry number or entropy of conformers, so values are for one bond. Changes of conformer and of hydrogen bonds, the moves of protons away from an intermediate's centre or within the reactants' and products' complexes, and a metal's uptake of water are all taken to be fast.", "barriers_and_rates": "The barrier is the largest rise in free energy along the path, from the separate reactants, their complex, or any intermediate that is reached before that rise's top. B3LYP-D4, with estimated thermal terms, judges which minima off the path are so reached. But where such a minimum seemed deep enough to raise the barrier, and its way in lay within about 30 kJ/mol of that top, ωB97M-V at 25 °C settles it for all methods. Every method's barrier is along the path that is lowest by ωB97M-V, which needn't be its own lowest. Rates are Eyring's, with no tunnelling or recrossing. The continuum is that of pure water at 25 °C at every temperature, which is a rough stand-in for a hot or concentrated bath, and its own entropy is counted in the energy. Bringing molecules together costs a gas's entropy here, so a barrier from the separate reactants probably grows too fast with temperature, by roughly 15 kJ/mol in 100 K, and these rates give no reliable activation energy."}, "known_errors": "These calculations missed their check against measurements, in every method. On 31 measured rates of molecules in water, ωB97M-V's barriers are 13 kJ/mol (17%) off on average, which is over a hundredfold in rate. It orders 49 of 53 clearly different pairs of molecules' rates rightly, but its differences are about as far off as the measured ones are large. Against 19 etch rates of Si, Ge and their compounds, each taken as one site's barrier, it's 27 kJ/mol (30%) off, and orders only 16 of 21 clear pairs rightly, so it doesn't predict selectivities. Its 22 activation energies are 30 kJ/mol (51%) too low on average. No molecule tested an oxidation, fluoride's attack on Si, or any bond of Si or Ge but Si–O, and nothing tested HfO₂, ZrO₂, a low-k film or any III–V compound but AlN. For Si–Si and Si–H bonds, ωB97M-V's barriers are 4 kJ/mol (5%) off on average against five etch rates of silicon, in baths with no oxidant. In our oxidations by peroxides, ωB97M-V is on average 14 kJ/mol (about 12% of the barrier) above CCSD(T) at 100 highest saddles whose O–O is over 1.7 Å, by up to 49, but on average level with it at 292 shorter ones. So a barrier with a long O–O is probably too high, and its choice between two mechanisms with unlike O–O lengths is unreliable. The products' complex is the lowest oxidised form that was found, which may lie further steps beyond the last saddle. In our own tests, three new searches in place of the one, with an earlier and less thorough way of following them up, moved 102 barriers by 4 kJ/mol (6%) on average, 13 of them by over 10, and by at most 26. Converging and vibrating the structures again in a triple-zeta basis on every atom moved 21 smaller cases' barriers by 1.2 kJ/mol (1.4%) on average, and by at most 4. The forces leave out the grid's response. Adding it, on a finer grid, moved 34 structures' free energies by 0.3 kJ/mol on average (0.4% of a typical barrier), and by at most 3.", "separate_reactants": {"about": "The zero of every level is the cluster alone at 1 mol/L, and the etchant together with its waters at 1 mol/L, each in the continuum.", "cluster": {"centre": "Si2", "centre's_charge": 0.09, "centre's_neighbours": [{"atoms": "Si2–Si1", "group": "SiH₃, which leaves", "length_ang": 2.343, "bond_order": 1.0, "charge": 0.41}, {"atoms": "Si2–Ge3", "group": "GeH₃", "length_ang": 2.392, "bond_order": 0.99, "charge": 0.25, "angle_from_the_leaving_atom": 110}, {"atoms": "Si2–Ge4", "group": "GeH₃", "length_ang": 2.392, "bond_order": 0.99, "charge": 0.25, "angle_from_the_leaving_atom": 110}, {"atoms": "Si2–H8", "group": "H", "length_ang": 1.49, "bond_order": 0.96, "charge": -0.1, "angle_from_the_leaving_atom": 109}], "highest_filled_eV": -9.526, "lowest_empty_eV": 1.182}, "etchant_with_its_waters": {"molecules": "C₂H₄O₃ + 3 H₂O", "highest_filled_eV": -11.032}}, "mechanism": "oxidation in one step", "lowest_path_found": [{"point": "the reactants' complex", "molecules": "C₂H₄O₃ + Ge₂Si₂H₁₀ + 3 H₂O", "free_energy_at_25_C_kJ_per_mol": {"ωB97M-V": 22.6, "PBE0-D3(BJ)": 21.8, "r²SCAN-D4": 25.0, "LC-ωPBE-D3(BJ)": 20.1, "ωB97M-V in C-PCM": 36.6}, "energy_without_thermal_terms_by_ωB97M-V_kJ_per_mol": -32.0, "centre": "Si2", "centre's_charge": 0.07, "centre's_neighbours": [{"atoms": "Si2–Si4", "group": "SiH₃, which leaves", "length_ang": 2.342, "bond_order": 1.0, "charge": 0.42}, {"atoms": "Si2–Ge1", "group": "GeH₃", "length_ang": 2.392, "bond_order": 0.99, "charge": 0.24, "angle_from_the_leaving_atom": 111}, {"atoms": "Si2–Ge3", "group": "GeH₃", "length_ang": 2.392, "bond_order": 0.99, "charge": 0.24, "angle_from_the_leaving_atom": 110}, {"atoms": "Si2–H16", "group": "H", "length_ang": 1.487, "bond_order": 0.95, "charge": -0.1, "angle_from_the_leaving_atom": 109}]}, {"point": "saddle 1", "what": "Between the two ends of its descents, Si2–O5 forms, Si4–O5 forms, Si2–Si4 breaks, O5–O6 breaks, H23 moves from O5 to O12 and H31 moves from O12 to O11.", "unstable_mode_per_cm": "488i", "that_mode_mostly_changes": ["O5–O6", "Si2–O5", "Si4–O5"], "free_energy_at_25_C_kJ_per_mol": {"ωB97M-V": 114.6, "PBE0-D3(BJ)": 101.2, "r²SCAN-D4": 74.1, "LC-ωPBE-D3(BJ)": 131.4, "ωB97M-V in C-PCM": 126.8}, "energy_without_thermal_terms_by_ωB97M-V_kJ_per_mol": 57.8, "centre": "Si2", "centre's_charge": 0.07, "centre's_neighbours": [{"atoms": "Si2–Si4", "group": "SiH₃(O), which leaves", "length_ang": 2.432, "bond_order": 0.76, "charge": 0.64}, {"atoms": "Si2–Ge1", "group": "GeH₃", "length_ang": 2.395, "bond_order": 0.98, "charge": 0.23, "angle_from_the_leaving_atom": 106}, {"atoms": "Si2–Ge3", "group": "GeH₃", "length_ang": 2.393, "bond_order": 0.99, "charge": 0.23, "angle_from_the_leaving_atom": 106}, {"atoms": "Si2–O5", "group": "O(O)(Si)", "length_ang": 2.628, "bond_order": 0.14, "charge": -0.55, "hydrogen_bonds_accepted": 1, "angle_from_the_leaving_atom": 42}, {"atoms": "Si2–H16", "group": "H", "length_ang": 1.489, "bond_order": 0.94, "charge": -0.12, "angle_from_the_leaving_atom": 125}], "other_changing_bonds": [{"atoms": "Si4–O5", "length_ang": 1.831, "bond_order": 0.42}, {"atoms": "O5–O6", "length_ang": 1.606, "bond_order": 0.77}, {"atoms": "O11–H31", "length_ang": 1.061, "bond_order": 0.59}, {"atoms": "O12–H31", "length_ang": 1.437, "bond_order": 0.24}]}, {"point": "the products' complex", "molecules": "Ge₂Si₂H₁₀O + C₂H₄O₂ + 3 H₂O", "free_energy_at_25_C_kJ_per_mol": {"ωB97M-V": -461.7, "PBE0-D3(BJ)": -435.2, "r²SCAN-D4": -441.5, "LC-ωPBE-D3(BJ)": -454.1, "ωB97M-V in C-PCM": -450.6}, "energy_without_thermal_terms_by_ωB97M-V_kJ_per_mol": -524.7, "centre": "Si2", "centre's_charge": 0.73, "centre's_neighbours": [{"atoms": "Si2–Si4", "group": "SiH₃(O), which leaves", "length_ang": 3.09, "bond_order": 0, "charge": 1.0}, {"atoms": "Si2–Ge1", "group": "GeH₃", "length_ang": 2.395, "bond_order": 0.96, "charge": 0.19}, {"atoms": "Si2–Ge3", "group": "GeH₃", "length_ang": 2.388, "bond_order": 0.97, "charge": 0.21}, {"atoms": "Si2–O5", "group": "O(Si)", "length_ang": 1.673, "bond_order": 0.71, "charge": -0.99, "hydrogen_bonds_accepted": 1}, {"atoms": "Si2–H16", "group": "H", "length_ang": 1.491, "bond_order": 0.91, "charge": -0.15}]}], "barrier": {"at_25_C_kJ_per_mol": {"ωB97M-V": 114.6, "PBE0-D3(BJ)": 101.2, "r²SCAN-D4": 74.1, "LC-ωPBE-D3(BJ)": 131.4, "ωB97M-V in C-PCM": 126.8}, "range_over_the_methods_kJ_per_mol": 57.3, "that_range_as_percent_of_ωB97M-V's_barrier": 50, "by_ωB97M-V_it_runs": "from the separate reactants to saddle 1", "its_parts_by_ωB97M-V_kJ_per_mol": {"energy_in_a_vacuum": 98.9, "the_continuum": -41.0, "zero_point_energy": 0.3, "thermal_enthalpy": -1.5, "minus_T_times_entropy": 58.0}, "the_same_rise_by_the_structures'_B3LYP-D4_kJ_per_mol": 109.0}, "rates": [{"celsius": 25, "barrier_by_ωB97M-V_kJ_per_mol": 114.6, "log10_of_the_rate_per_second_with_1_mol_per_L_of_etchant": {"ωB97M-V": -7.3, "PBE0-D3(BJ)": -4.9, "r²SCAN-D4": -0.2, "LC-ωPBE-D3(BJ)": -10.2, "ωB97M-V in C-PCM": -9.4}, "log10_of_the_dilute_rate_constant_from_the_separate_reactants_by_ωB97M-V_L_per_mol_s": -7.3}, {"celsius": 80, "barrier_by_ωB97M-V_kJ_per_mol": 125.8, "log10_of_the_rate_per_second_with_1_mol_per_L_of_etchant": {"ωB97M-V": -5.7, "PBE0-D3(BJ)": -3.8, "r²SCAN-D4": 0.3, "LC-ωPBE-D3(BJ)": -8.2, "ωB97M-V in C-PCM": -7.5}}], "net_reaction": {"about": "That bond's reaction with the neutral reagent, between separate molecules in the continuum with no explicit water, each at 1 mol/L but for water, which is pure. The path's own products may differ from these, as by taking up water. Against eight measured equilibria, ωB97M-V's net reactions are 28 kJ/mol (109%) too favourable for the four in which HF replaces a borate's OH, and 6 (47%) off on average for the rest.", "smiles": "CC(=O)OO + [SiH3][SiH]([GeH3])[GeH3] >> CC(=O)O + [SiH3]O[SiH]([GeH3])[GeH3]", "free_energy_at_25_C_kJ_per_mol": {"ωB97M-V": -484.6, "PBE0-D3(BJ)": -455.3, "r²SCAN-D4": -461.9, "LC-ωPBE-D3(BJ)": -474.6, "CCSD(T)": -490.2, "ωB97M-V in C-PCM": -484.5}, "energy_without_thermal_terms_by_ωB97M-V_kJ_per_mol": -490.9}, "other_saddles_or_held_points": {"about": "These are the structures' own B3LYP-D4 energies, with no thermal terms, above the reactants' complex. None is on the paths above.", "list": [{"between": ["the reactants' complex", "an adduct"], "is_a_saddle": true, "energy_kJ_per_mol": 74.2, "changing_bonds_ang": ["Si–O 2.04", "O–H 1.25", "O–H 1.60", "O–H 1.17"]}, {"between": ["the products' complex", "an intermediate with the bond whole"], "is_a_saddle": true, "energy_kJ_per_mol": 83.7, "changing_bonds_ang": ["Si–Si 2.43", "Si–O 2.62", "Si–O 1.85", "O–O 1.59", "O–H 1.53", "O–H 1.03"]}, {"between": ["the products' complex", "an adduct"], "is_a_saddle": true, "energy_kJ_per_mol": 88.8, "changing_bonds_ang": ["Si–Si 2.42", "Si–O 1.83", "Si–O 2.58", "O–O 1.60", "O–H 1.06", "O–H 1.45"]}]}, "starts_in_the_search": 6974, "series": ["SiH–SiH₃, with SiH₃ or GeH₃ on the centre, in which what changes is the number of GeH₃ groups on the centre", "SiH(GeH₃)₂–SiH₃ with each etchant"], "structures_ang": {"the separate cluster": ["Si -1.937 -0.608 0.933", "Si -0.317 0.484 -0.358", "Ge 1.332 1.467 1.070", "Ge 0.727 -1.076 -1.842", "H -2.601 0.336 1.872", "H -1.293 -1.685 1.732", "H -2.983 -1.226 0.074", "H -0.971 1.559 -1.157", "H 0.694 2.475 2.049", "H 2.033 0.369 1.898", "H 2.407 2.207 0.246", "H 1.813 -0.384 -2.692", "H 1.397 -2.203 -1.029", "H -0.302 -1.716 -2.797"], "the reactants' complex": ["Ge -0.045 2.115 2.495", "Si -0.808 0.142 1.379", "Ge -2.744 0.703 0.091", "Si -1.318 -1.547 2.919", "O 0.592 0.163 -3.049", "O -0.394 -0.699 -2.479", "C 0.134 -1.802 -1.906", "C -0.949 -2.716 -1.422", "O 1.327 -2.013 -1.822", "O 3.509 -0.268 -1.593", "O 2.749 1.832 -0.023", "O 0.591 2.315 -1.587", "H 1.401 1.934 3.008", "H -0.950 2.440 3.702", "H -0.065 3.325 1.539", "H 0.272 -0.335 0.476", "H -3.349 -0.523 -0.621", "H -2.402 1.765 -0.976", "H -3.823 1.298 1.021", "H -0.130 -1.897 3.745", "H -2.401 -1.089 3.829", "H -1.780 -2.777 2.223", "H -0.226 2.476 -1.090", "H -1.941 -2.254 -1.494", "H -0.733 -2.992 -0.380", "H -0.919 -3.632 -2.033", "H 2.595 1.527 0.884", "H 4.176 -0.860 -1.214", "H 1.308 2.188 -0.911", "H 3.061 1.034 -0.519", "H 0.538 0.982 -2.447", "H 2.723 -0.837 -1.745"], "saddle 1": ["Ge -0.893 2.167 -3.484", "Si 0.169 0.957 -1.710", "Ge 2.534 1.241 -1.942", "Si -0.429 2.127 0.336", "O -0.682 0.350 0.701", "O -1.212 0.042 2.185", "C -0.315 -0.549 2.945", "C -0.808 -0.745 4.357", "O 0.803 -0.902 2.579", "O 1.825 -2.061 0.364", "O -0.076 -3.179 -0.818", "O -2.044 -1.725 -0.320", "H -0.469 1.626 -4.870", "H -0.531 3.667 -3.443", "H -2.434 2.062 -3.404", "H -0.095 -0.484 -1.977", "H 3.024 0.998 -3.388", "H 3.301 0.248 -1.033", "H 2.976 2.663 -1.534", "H 0.005 3.404 -0.414", "H 0.463 2.325 1.522", "H -1.840 2.540 0.604", "H -1.610 -0.898 0.029", "H -0.189 -0.119 5.019", "H -1.863 -0.470 4.473", "H -0.654 -1.797 4.640", "H 1.434 -1.539 1.110", "H 2.303 -1.418 -0.185", "H 0.075 -3.167 -1.780", "H 0.746 -2.699 -0.356", "H -0.938 -2.592 -0.620", "H -2.575 -2.074 0.413"], "the products' complex": ["Ge 2.918 1.584 -0.637", "Si 0.706 1.490 -1.550", "Ge 0.350 -0.538 -2.761", "Si -0.982 2.879 0.633", "O -0.456 1.655 -0.358", "O -1.062 -0.829 2.286", "C 0.141 -0.636 2.109", "C 0.922 0.432 2.817", "O 0.863 -1.363 1.278", "O -2.520 -0.383 -0.084", "O -2.372 -2.781 -1.351", "O -0.290 -3.462 0.256", "H 3.919 1.799 -1.794", "H 3.296 0.280 0.089", "H 3.071 2.755 0.356", "H 0.549 2.638 -2.487", "H -1.109 -0.664 -3.245", "H 0.706 -1.776 -1.921", "H 1.271 -0.514 -4.000", "H -1.754 3.861 -0.167", "H 0.182 3.553 1.254", "H -1.843 2.276 1.670", "H 0.334 -2.137 0.879", "H 1.646 -0.046 3.495", "H 1.499 1.023 2.091", "H 0.252 1.082 3.393", "H -2.141 -0.647 0.780", "H -1.877 0.275 -0.407", "H -2.050 -2.650 -2.256", "H -2.461 -1.866 -0.979", "H -0.652 -4.024 0.957", "H -1.056 -3.266 -0.346"]}, "run_times": ["search by a learned potential (OrbMol-v2) plus a model of solvation (32 atoms): 1,027 s on 32 vCPUs (AMD EPYC).", "convergence of saddles, with the descents to their ends, by B3LYP-D4 in C-PCM water, in PySCF, 5 runs (32 atoms): 1,298 to 3,237 s each on 16 vCPUs (AMD EPYC).", "relaxation of the lowest candidates by B3LYP-D4 in C-PCM water, in PySCF, 2 runs (32 atoms): 709 to 848 s each on 16 vCPUs (AMD EPYC).", "vibrations by B3LYP-D4 in C-PCM water, in PySCF, 3 runs (32 atoms): 790 to 1,286 s each on 32 vCPUs (AMD EPYC).", "def2-TZVPD single points in PySCF, in four functionals in SMD water, and in ωB97M-V also in C-PCM and a vacuum, 7 runs (32 atoms): 801 to 1,182 s each on 8 vCPUs (AMD EPYC, Intel Xeon).", "search by a learned potential (OrbMol-v2) plus a model of solvation, 3 runs (14 to 18 atoms): 23 to 634 s each on 16 vCPUs (AMD EPYC, Intel Xeon).", "relaxation of the lowest candidates by B3LYP-D4 in C-PCM water, in PySCF, 4 runs (8 to 18 atoms): 26 to 246 s each on 4 vCPUs (AMD EPYC).", "vibrations by B3LYP-D4 in C-PCM water, in PySCF, 3 runs (14 to 18 atoms): 189 to 214 s each on 16 vCPUs (AMD EPYC).", "search by a learned potential (OrbMol-v2) plus a model of solvation, 2 runs (8 to 9 atoms): 22 to 279 s each on 4 vCPUs (AMD EPYC).", "vibrations by B3LYP-D4 in C-PCM water, in PySCF, 2 runs (8 to 9 atoms): 50 to 58 s each on 4 vCPUs (AMD EPYC).", "relaxation of the lowest candidates by B3LYP-D4 in C-PCM water, in PySCF (15 atoms): 149 s on 8 vCPUs (Intel Xeon).", "def2-TZVPD single points in PySCF, in four functionals in SMD water, and in ωB97M-V also in C-PCM and a vacuum, 5 runs (8 to 18 atoms): 44 to 325 s each on 4 vCPUs (AMD EPYC, Intel Xeon)."]}